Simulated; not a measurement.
{"material": "amorphous SiO₂/largely crystalline HfO₂ with an oxide layer of 75% Li and 25% Sc", "family": "dipole layers between amorphous silica and largely crystalline hafnia", "design": {"dopant": "Li", "codopant": "Sc", "share": 25}, "added_cations_1e14_per_cm2": {"Li": 5.44, "Sc": 1.81}, "method": "Learned potentials made this structure. NEP89 quenched the two films, and PET-MAD relaxed them, and then, with every mass set to 25 u, melted the middle of the stack at 5000 K, held it at 3200 K for 4.5 ps, cooled it to 1400 K in 9 ps and then to 100 K, and relaxed it. r²SCAN at 500 eV (PAW, Γ point, dipole correction) then relaxed it for up to 12 steps, towards 0.12 eV/Å. Atoms tagged 0 stayed where the potentials put them, and those tagged 2 moved as one body. The undoped stacks' and crystalline oxides' values were calculated beforehand in the DFT code, with the same PAW files. A threshold shift is the vacuum step of a blank, which is the same stack with a layer of HfO₂, less this stack's.", "check_against_measurements": "This method missed its check: for six elements, differences between mean shifts were 0.32 V off, where 0.25 was allowed and predicting no change gives 0.44. That supports a large change's direction, and not its size. The other quantities are unchecked. No measured shift was compared for Li. Measured with Sc alone, in other stacks: −0.05 V for a whole film of its oxide, with fixed charge taken out (Adachi et al., ECS Transactions 11(4), 157, 2007).", "limits": "There is no silicon channel, gate metal or fixed charge, and the layer was put at the interface by hand. The potentials have no explicit long-range electrostatics. PET-MAD's energies favour large dipoles more than r²SCAN's do, so it probably exaggerates differences between layers. The slab's free faces can set its gap. The melt's height is fixed by an assumed volume for each oxide, which the added thickness mostly repeats.", "note": "This is one small glass. Its step scatters from glass to glass by 0.6 to 1.2 V, depending on the layer, so only the mean of many is a prediction. A state's shares are as the DFT code divides it among the atoms, and another division would give other shares.", "zero_of_the_shifts": "The blank only adds HfO₂ to HfO₂, which should shift nothing, yet its vacuum step lies 0.26 ± 0.05 V from that of the stack with no layer, for an unknown cause. So the zero of these shifts is unsure by about that much, and those from the blank were mostly more negative than the measured ones.", "threshold_shift_of_all_cells_V": {"mean": -0.676, "standard_error": 0.066, "cells": 127, "mean_from_the_stack_with_no_layer": -0.414}, "r2SCAN": {"vacuum_step_hafnia_less_silica_eV": -1.853, "slab_gap_eV": 3.464, "highest_filled_state_shares": {"O": 0.93, "Si": 0.04, "Hf": 0.01, "Sc": 0.0, "Li": 0.02}, "lowest_empty_state_shares": {"O": 0.43, "Si": 0.0, "Hf": 0.57, "Sc": 0.01, "Li": 0.0}, "threshold_shift_V": -0.004, "largest_force_left_eV_per_angstrom": 0.114, "dopants": {"Li": {"effective_coordination_number": 2.97, "oxygen_bond_angstrom": 1.95, "share_of_its_oxygens_on_Si": 0.67, "share_of_its_oxygens_on_Hf": 0.47}, "Sc": {"effective_coordination_number": 5.64, "oxygen_bond_angstrom": 2.136, "share_of_its_oxygens_on_Si": 0.27, "share_of_its_oxygens_on_Hf": 1.0}}, "Si_O_Si_bridges": 42, "oxygens_on_one_Si": 12, "O_O_bonds": 0}, "structure_from_the_learned_potentials": {"cell_angstrom": [10.5, 10.5, 28.0], "elements": "O O Si O Si O O O O O Si Si O O O O O O O Si O O Si O O O O O Si O O O O Si O Si O Si O O Si O O O Si O O O Si O Si Si Si Si Si O O O O O O O O O Si Si Si Si O Si O Si Hf O O O Hf Hf O O O O O O Hf Hf O O O O O O O O O O O O O O O Hf Hf O O Hf Hf O O Hf Hf O O O Hf O O Hf Hf Hf O Hf O O O O O Hf O O Hf Hf O Hf O O O O Hf Hf O O Hf Hf Sc Li Sc Li Li O Li O O O Li O Li O", "tags": "00010011011110000011101100110101000001010110010010111111110011111000000011221221212122212111122122222211211112222122112211212112221121111212111211111111111111", "positions_angstrom": [[3.497, 2.172, 6.404], [4.709, 10.22, 8.731], [0.591, 2.062, 8.766], [7.456, 2.571, 9.417], [2.102, 1.363, 6.414], [1.678, 7.81, 5.306], [0.814, 2.251, 10.349], [4.799, 4.701, 12.915], [9.574, 1.588, 8.422], [8.582, 0.525, 10.681], [6.939, 4.012, 9.875], [9.49, 5.206, 11.502], [5.56, 3.785, 10.671], [1.025, 2.388, 5.748], [9.637, 4.157, 6.497], [4.038, 8.484, 5.958], [7.383, 0.137, 8.373], [5.687, 0.768, 6.564], [4.714, 8.426, 10.832], [4.346, 4.542, 11.42], [0.093, 4.304, 12.128], [10.448, 8.305, 9.039], [4.563, 1.007, 9.732], [8.086, 4.67, 10.835], [1.365, 6.654, 7.686], [8.922, 6.267, 8.117], [10.281, 5.955, 10.226], [2.311, 7.768, 9.96], [2.509, 8.99, 6.064], [9.197, 6.529, 12.471], [2.26, 10.498, 5.539], [3.113, 1.308, 10.362], [4.19, 7.248, 8.335], [8.236, 1.189, 9.241], [9.948, 6.637, 5.771], [6.011, 10.142, 7.705], [7.526, 5.428, 6.077], [3.895, 7.366, 9.948], [5.747, 3.474, 6.479], [2.512, 7.916, 14.446], [4.978, 2.168, 7.018], [8.211, 7.611, 10.296], [10.157, 0.352, 12.79], [4.911, 2.234, 8.661], [9.001, 5.64, 6.626], [1.863, 5.425, 14.358], [5.216, 6.1, 6.439], [1.629, 1.094, 7.962], [0.648, 1.132, 13.786], [0.963, 3.523, 8.126], [2.982, 6.414, 14.973], [9.438, 7.082, 9.388], [4.67, 9.684, 11.893], [2.16, 2.231, 11.268], [8.017, 7.569, 11.924], [2.89, 3.714, 11.272], [3.989, 5.896, 10.594], [1.708, 2.004, 12.812], [6.573, 4.87, 8.532], [2.074, 9.091, 7.617], [5.315, 9.343, 13.35], [5.365, 0.468, 11.066], [8.24, 9.062, 12.508], [3.185, 10.065, 12.413], [8.592, 0.207, 12.3], [6.244, 4.941, 6.924], [4.938, 7.596, 6.966], [1.471, 7.997, 8.612], [6.199, 8.6, 7.239], [1.042, 6.544, 6.088], [1.518, 5.007, 5.804], [0.704, 3.779, 6.523], [9.854, 9.464, 18.565], [2.906, 1.299, 17.309], [6.362, 6.585, 20.879], [9.862, 4.062, 20.689], [6.276, 4.811, 18.382], [8.111, 5.47, 21.171], [8.107, 9.349, 22.625], [4.988, 3.036, 18.012], [6.361, 4.061, 20.687], [8.219, 5.029, 19.05], [2.861, 6.585, 20.88], [4.422, 0.59, 19.072], [4.611, 5.471, 21.171], [1.11, 0.222, 21.157], [8.114, 6.91, 22.691], [6.942, 1.936, 16.038], [9.86, 1.342, 20.871], [4.572, 6.23, 14.968], [7.172, 4.601, 16.628], [9.498, 2.452, 17.496], [4.396, 5.432, 19.059], [4.608, 9.35, 22.629], [4.611, 6.909, 22.694], [10.471, 2.142, 14.92], [6.358, 9.313, 20.675], [4.609, 4.096, 22.64], [9.861, 6.588, 20.869], [4.609, 1.654, 22.686], [9.861, 9.316, 20.673], [6.362, 8.06, 22.261], [3.242, 2.494, 18.885], [6.028, 9.846, 17.137], [2.861, 9.311, 20.675], [6.266, 5.684, 13.984], [8.406, 3.199, 15.68], [8.101, 10.282, 19.069], [1.557, 0.094, 14.648], [1.11, 5.47, 21.17], [9.861, 8.058, 22.256], [1.112, 4.096, 22.642], [1.11, 1.654, 22.688], [4.574, 0.915, 15.088], [2.861, 8.059, 22.262], [2.86, 1.337, 20.869], [6.48, 6.757, 17.843], [5.315, 1.181, 16.877], [9.861, 2.804, 22.269], [6.36, 2.803, 22.267], [2.529, 6.4, 16.593], [3.508, 9.829, 14.419], [8.109, 4.096, 22.643], [1.387, 8.267, 18.24], [2.859, 4.061, 20.686], [1.405, 3.055, 18.288], [10.203, 7.248, 15.683], [4.609, 0.221, 21.155], [1.106, 6.909, 22.691], [6.36, 1.337, 20.873], [6.513, 8.656, 18.551], [10.108, 4.099, 18.511], [8.11, 1.654, 22.689], [2.911, 9.796, 18.35], [1.12, 0.234, 19.066], [7.347, 7.095, 15.06], [1.122, 5.54, 19.06], [1.109, 9.349, 22.628], [8.406, 6.533, 16.581], [8.11, 0.224, 21.156], [7.687, 4.241, 14.15], [10.444, 10.136, 16.781], [2.812, 6.686, 18.513], [2.86, 2.803, 22.265], [1.128, 8.598, 16.02], [1.31, 4.787, 10.486], [0.721, 1.51, 16.895], [6.928, 8.799, 14.12], [0.796, 5.619, 15.997], [7.653, 1.029, 13.233], [6.2, 1.468, 14.112], [3.058, 9.369, 16.44], [9.712, 4.852, 16.648], [8.593, 8.011, 17.988], [0.233, 6.588, 13.814], [6.653, 6.898, 12.419], [1.378, 3.971, 13.386], [4.231, 8.21, 18.699]]}, "structure_after_r2SCAN": {"cell_angstrom": [10.5, 10.5, 28.0], "elements": "O O Si O Si O O O O O Si Si O O O O O O O Si O O Si O O O O O Si O O O O Si O Si O Si O O Si O O O Si O O O Si O Si Si Si Si Si O O O O O O O O O Si Si Si Si O Si O Si Hf O O O Hf Hf O O O O O O Hf Hf O O O O O O O O O O O O O O O Hf Hf O O Hf Hf O O Hf Hf O O O Hf O O Hf Hf Hf O Hf O O O O O Hf O O Hf Hf O Hf O O O O Hf Hf O O Hf Hf Sc Li Sc Li Li O Li O O O Li O Li O", "tags": "00010011011110000011101100110101000001010110010010111111110011111000000011221221212122212111122122222211211112222122112211212112221121111212111211111111111111", "positions_angstrom": [[3.497, 2.172, 6.404], [4.709, 10.22, 8.731], [0.591, 2.062, 8.766], [7.451, 2.57, 9.417], [2.102, 1.363, 6.414], [1.678, 7.81, 5.306], [0.806, 2.266, 10.344], [4.826, 4.671, 12.94], [9.574, 1.588, 8.422], [8.545, 0.537, 10.678], [6.922, 4.009, 9.869], [9.426, 5.227, 11.511], [5.544, 3.779, 10.671], [1.025, 2.388, 5.748], [9.637, 4.157, 6.497], [4.038, 8.484, 5.958], [7.383, 0.137, 8.373], [5.687, 0.768, 6.564], [4.737, 8.451, 10.787], [4.36, 4.561, 11.438], [0.02, 4.297, 12.117], [10.448, 8.305, 9.039], [4.559, 1.02, 9.711], [8.05, 4.701, 10.809], [1.365, 6.654, 7.686], [8.922, 6.267, 8.117], [10.252, 5.972, 10.25], [2.319, 7.762, 9.957], [2.509, 8.99, 6.064], [9.152, 6.579, 12.449], [2.26, 10.498, 5.539], [3.122, 1.371, 10.331], [4.19, 7.248, 8.335], [8.236, 1.189, 9.241], [9.948, 6.637, 5.771], [6.011, 10.142, 7.705], [7.526, 5.428, 6.077], [3.903, 7.371, 9.942], [5.747, 3.474, 6.479], [2.36, 8.132, 14.254], [4.978, 2.168, 7.018], [8.19, 7.645, 10.266], [10.09, 0.446, 12.744], [4.911, 2.234, 8.661], [9.001, 5.64, 6.626], [1.76, 5.63, 14.167], [5.216, 6.1, 6.439], [1.629, 1.094, 7.962], [0.581, 1.275, 13.682], [0.963, 3.523, 8.126], [2.866, 6.642, 14.766], [9.428, 7.091, 9.387], [4.655, 9.712, 11.819], [2.169, 2.292, 11.227], [7.961, 7.598, 11.889], [2.888, 3.774, 11.256], [4.031, 5.931, 10.638], [1.703, 2.089, 12.766], [6.573, 4.87, 8.532], [2.074, 9.091, 7.617], [5.254, 9.414, 13.302], [5.375, 0.503, 11.039], [8.199, 9.094, 12.472], [3.149, 10.11, 12.266], [8.53, 0.234, 12.278], [6.244, 4.941, 6.924], [4.938, 7.596, 6.966], [1.471, 7.997, 8.612], [6.199, 8.6, 7.239], [1.042, 6.544, 6.088], [1.518, 5.007, 5.804], [0.704, 3.779, 6.523], [9.642, 9.801, 18.279], [2.768, 1.598, 17.048], [6.218, 6.962, 20.575], [9.718, 4.438, 20.386], [6.107, 5.154, 18.021], [7.967, 5.846, 20.868], [7.963, 9.725, 22.321], [4.829, 3.385, 17.668], [6.217, 4.437, 20.384], [8.068, 5.387, 18.681], [2.717, 6.961, 20.577], [4.321, 0.955, 18.783], [4.466, 5.847, 20.867], [0.966, 0.599, 20.853], [7.97, 7.286, 22.388], [6.817, 2.28, 15.804], [9.716, 1.718, 20.567], [4.453, 6.474, 14.762], [6.958, 4.98, 16.203], [9.377, 2.731, 17.319], [4.257, 5.772, 18.765], [4.464, 9.726, 22.325], [4.467, 7.286, 22.39], [10.408, 2.361, 14.746], [6.214, 9.689, 20.372], [4.465, 4.472, 22.336], [9.717, 6.964, 20.566], [4.465, 2.03, 22.382], [9.717, 9.692, 20.37], [6.218, 8.436, 21.958], [3.117, 2.861, 18.571], [5.905, 10.152, 16.823], [2.717, 9.687, 20.371], [6.223, 5.808, 13.972], [8.353, 3.446, 15.423], [7.949, 10.685, 18.773], [1.487, 0.243, 14.542], [0.966, 5.846, 20.866], [9.717, 8.434, 21.952], [0.968, 4.473, 22.338], [0.966, 2.03, 22.384], [4.465, 1.197, 14.807], [2.717, 8.435, 21.958], [2.716, 1.713, 20.566], [6.298, 7.086, 17.539], [5.196, 1.498, 16.582], [9.717, 3.18, 21.965], [6.216, 3.179, 21.964], [2.408, 6.64, 16.379], [3.472, 10.009, 14.268], [7.965, 4.472, 22.34], [1.288, 8.616, 18.003], [2.715, 4.437, 20.382], [1.301, 3.433, 17.97], [10.113, 7.522, 15.537], [4.465, 0.597, 20.852], [0.962, 7.285, 22.388], [6.216, 1.714, 20.569], [6.295, 8.969, 18.269], [9.972, 4.404, 18.24], [7.966, 2.03, 22.386], [2.791, 10.138, 18.11], [0.965, 0.613, 18.758], [7.296, 7.37, 14.856], [0.97, 5.894, 18.773], [0.965, 9.725, 22.324], [8.314, 6.832, 16.388], [7.966, 0.6, 20.852], [7.711, 4.377, 13.85], [10.273, 10.429, 16.514], [2.661, 7.029, 18.258], [2.716, 3.179, 21.962], [1.014, 8.901, 15.793], [1.272, 4.849, 10.595], [0.606, 1.781, 16.737], [6.934, 9.149, 14.098], [0.681, 5.878, 15.792], [7.567, 1.002, 13.241], [6.088, 1.813, 13.824], [3.005, 9.587, 16.254], [9.56, 5.093, 16.365], [8.407, 8.328, 17.791], [0.23, 6.871, 13.631], [6.59, 6.897, 12.32], [1.264, 4.045, 13.41], [4.146, 8.563, 18.49]]}, "run_times": ["melt and quench of 2 cells with the learned potential PET-MAD, 64 runs (158 atoms): 2,094 to 6,253 s each on 4 vCPUs (AMD EPYC, Intel Xeon).", "r²SCAN relaxation, 127 runs (158 atoms): 86 to 1,004 s each on 16 vCPUs (AMD EPYC, Intel Xeon).", "HSE06 single point, 4 runs (158 atoms): 359 to 595 s each on 16 vCPUs (AMD EPYC, Intel Xeon)."]}